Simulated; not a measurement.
{"formula": "Ba2CoRuO6", "space_group": "C2/m", "property": "Bader charges", "method": {"name": "r²SCAN+U (U = 2.3 eV on Co), with Bader's analysis of the density", "program": "our DFT code", "known_error": "In our tests on over 100 crystals, our DFT code's and VASP's mean charges of an element differed by 0.01 e in the median, and by about 0.3 e at most, in perchlorates, where our DFT code's match a calculation with all the electrons."}, "notes": ["Sites are numbered by element in the order of the structure's list, and are given only where an element's atoms differ by 0.05 e or more.", "A Bader charge is not an oxidation state: in a salt it's usually smaller, and in an alloy it also counts how the atoms share the space.", "Our own script averages the atoms' charges, and gives any maximum of the density on a bond between two like atoms of a non-metal or metalloid to those atoms.", "The remaining notes are on the crystal's structure and ground state.", "r²SCAN+U can choose the wrong magnetic order, or give one to a crystal that really has none.", "With a U, an order of the d orbitals can distort a crystal far more than it really does."], "caution": "The crystal's structure or ground state is in some doubt; see the notes after the results.", "structure": {"cell": {"a": 9.806, "b": 5.789, "c": 10.046, "beta": 110.58}, "sites": [["Ba", "4i", 0.1262, 0, 0.3892], ["Ba", "4i", 0.2915, 0, 0.8604], ["Co", "2a", 0, 0, 0], ["Co", "2d", 0, 0.5, 0.5], ["Ru", "4i", 0.4041, 0, 0.2301], ["O", "4i", 0.1944, 0, 0.1229], ["O", "4i", 0.3969, 0, 0.6305], ["O", "8j", 0.0536, 0.2588, 0.88], ["O", "8j", 0.1218, 0.2772, 0.6292]], "relaxed_in": "r²SCAN+U (U = 2.3 eV on Co)", "starting_structure": "a guess, made by putting other elements into another crystal's structure, and relaxing or resizing it with learned potentials"}, "values": {"mean_charges_e": {"Ba": 1.62, "Co": 1.58, "Ru": 2.03, "O": -1.14}, "charges_of_unlike_sites_e": {"Co1": 1.72, "Co2": 1.43}, "mean_basin_volumes_Å3": {"Ba": 21.7, "Co": 7.4, "Ru": 9.6, "O": 12.2}}, "ground_state": {"method": "r²SCAN+U", "program": "our DFT code", "energy_above_hull_meV_per_atom": 0, "magnetic_order": "antiferromagnetic", "kind_of_order_is_decided_in_this_method": false}, "notes_on_the_results": {"notes": ["The remaining notes are on the crystal's structure and ground state.", "The crystal's relaxation began in space group R-3m with 20 atoms in the primitive cell, and didn't keep that symmetry.", "The magnetic order is undecided, since the states that were compared may fill their orbitals differently.", "Against the structure on which the magnetic orders were first compared, the lowest one's relaxation strains the crystal by up to 2.3% and shifts atoms by up to 0.18 Å.", "The crystal has moments on Ru, which has no U, and in our tests on such compounds the gap in r²SCAN+U was typically a third of HSE06's.", "The ground state leaves out spin–orbit coupling, which is strong on Ru, and can change or remove the moments, and with them the order and any gap."]}, "run_times": {"this_property": ["Our DFT code, r²SCAN+U single point with Bader charges (40 atoms, 80 k-points, spin-polarised): 1.7 min on 16 vCPUs (AMD EPYC)."]}}